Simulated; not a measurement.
{"formula": "NaSrScF6", "space_group": "P-31c", "property": "refractive index and optical absorption", "method": {"name": "r²SCAN by independent particles, moved to HSE06's gap, without excitons, local fields, phonons or spin–orbit coupling", "program": "dft", "known_error": "In our tests on 54 crystals with direct gaps over 1.2 eV, it missed the refractive index measured below the gap by 3% on average, while Abbe numbers were about a quarter too high, and absorption near the edge was often only half the measured."}, "notes": ["The onsets rest on HSE06's gap, which is too narrow in such halides, and leave out excitons, which lower a real edge and so take back part of that error. In our tests on five, that gap lay from 1.5 eV under the measured edge of absorption to 0.3 above it.", "The remaining notes are on the crystal's structure and ground state.", "The gap of a halide in r²SCAN is typically 25 to 35% too narrow, by our tests."], "structure": {"cell": {"a": 5.619, "c": 10.177}, "sites": [["Na", "2c", "1/3", "2/3", 0.25], ["Sr", "2b", 0, 0, 0], ["Sc", "2d", "2/3", "1/3", 0.25], ["F", "12i", 0.0335, 0.3693, 0.6394]], "relaxed_in": "r²SCAN", "starting_structure": "a calculated one from the Alexandria database"}, "values": {"refractive_index_at_long_wavelengths": 1.42, "electronic_permittivity": 2.01, "refractive_index_at_589_nm": 1.42, "refractive_index_at_589_nm_by_polarisation": {"across c": 1.43, "along c": 1.42}, "birefringence_at_long_wavelengths": 0.009, "birefringence_at_589_nm": 0.01, "abbe_number": 87, "onset_of_direct_absorption_at_1_per_μm_eV": 9.4, "onset_above_band_gap_eV": 0.04, "onset_of_direct_absorption_at_10_per_μm_eV": 9.45, "direct_absorption_at_589_nm_per_μm": 0, "efficiency_of_an_ideal_solar_cell_0.5_μm_thick_by_direct_absorption_percent": 0.0}, "ground_state": {"method": "r²SCAN", "program": "dft", "energy_above_hull_meV_per_atom": 33, "magnetic_order": "none"}, "notes_on_the_results": {"notes": ["Every transition is moved up by 1.46 eV, which makes the least direct gap 9.40 eV, as in HSE06. The band gap in HSE06 is 9.36 eV, and without phonons nothing is absorbed between the two.", "The transition across r²SCAN's least direct gap, at Γ, is weak: its Kane energy 2|p|²/m is 0.17 eV, as a mean over polarisations (0.00 across c and 0.49 along c). That is summed over the 3 transitions within about 0.03 eV of the lowest. The first transition at that point whose mean Kane energy is 1 eV or more lies 0.20 eV higher. But absorption is strong just above that gap, so the transition across the least direct gap doesn't describe the edge.", "The polarisations' onsets lie close together: their spread, from where one reaches 1 per μm to where all do, is 0.01 eV.", "Up to 16 eV, the mean ε₂, smoothed by 0.1 eV, has peaks of 3.6 at 9.9 eV, 2.8 at 11.7 eV and 2.8 at 12.4 eV."]}, "run_times": {"this_property": ["HSE06 single point with band energies (18 atoms, 32 k-points, bands at 3 k-points): 13 s on 16 vCPUs (AMD EPYC).", "r²SCAN single point with independent-particle optics (18 atoms, 75 k-points, 163 bands, k·p interpolation between the k-points): 92 s on 4 vCPUs (Intel Xeon).", "r²SCAN single point with independent-particle optics (18 atoms, 75 k-points, 1 k-point for the optics, 67 empty bands): 16 s on 4 vCPUs (Intel Xeon).", "Together these used 11 vCPU-minutes."]}}